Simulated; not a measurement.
{"formula": "LiMnCrF6", "space_group": "P-31c", "property": "electric field gradients and quadrupole couplings", "method": {"name": "r²SCAN+U (U = 1.7 eV on Mn and 1 eV on Cr)", "program": "dft", "known_error": "In our tests on 74 crystals, none a known magnet or with a U, 83 quadrupole couplings lay typically 10% from the measured ones, but small ones can be far off, and in four salts with nearly degenerate d orbitals Fe's Mössbauer splittings were mostly 1.6 to 3 times too large."}, "notes": ["The gradients are for atoms at rest. Vzz is the tensor's principal value of largest size. A coupling is the size of eQVzz/h, for the isotope's tabulated quadrupole moment Q (Stone, IAEA, INDC(NDS)-0833, 2021).", "The gradients are those of the magnetic state, whose order, uneven filling of the orbitals or slight distortion can give a site a gradient or an asymmetry that the structure's symmetry forbids. Where it makes a site's atoms differ, the largest is given. An NQR line leaves out the hyperfine field of that order, which would split it.", "The remaining notes are on the crystal's structure and ground state.", "In our tests on five chlorides and bromides, the gap in r²SCAN with a U was up to 1.5 eV too narrow. We have tested no fluoride, whose gap may be several eV too narrow.", "r²SCAN+U can choose the wrong magnetic order, or give one to a crystal that really has none."], "caution": "Some of these results are doubtful; see the notes after them.", "values": {"sites": {"Li": {"Vzz_1e21_V_per_m2": 0.034, "asymmetry": 0.0, "isotope": "7Li", "quadrupole_coupling_size_MHz": 0.033, "highest_NQR_line_MHz": 0.016}, "Mn": {"Vzz_1e21_V_per_m2": 3.08, "asymmetry": 0.0, "Vzz_axis": "along c", "isotope": "55Mn", "quadrupole_coupling_size_MHz": 24.6, "highest_NQR_line_MHz": 7.37}, "Cr": {"Vzz_1e21_V_per_m2": 0.73, "asymmetry": 0.0, "isotope": "53Cr", "quadrupole_coupling_size_MHz": 2.65, "highest_NQR_line_MHz": 1.32}, "F": {"Vzz_1e21_V_per_m2": -7.35, "asymmetry": 0.91}}}, "structure": {"cell": {"a": 5.264, "c": 8.667}, "sites": [["Li", "2b", 0, 0, 0], ["Mn", "2c", "1/3", "2/3", 0.25], ["Cr", "2d", "2/3", "1/3", 0.25], ["F", "12i", 0.0294, 0.3584, 0.6299]], "relaxed_in": "r²SCAN+U (U = 1.7 eV on Mn and 1 eV on Cr)", "starting_structure": "a calculated one from the Alexandria database"}, "ground_state": {"method": "r²SCAN+U", "program": "dft", "energy_above_hull_meV_per_atom": 62, "magnetic_order": "ferromagnetic", "kind_of_order_is_decided_in_this_method": false}, "notes_on_the_results": {"notes": ["By Löwdin's projections, Mn's d orbitals hold 5.19 electrons, and dxy + dx²−y² − (dxz + dyz)/2 − dz² is +0.02, with z along the axis of Vzz. These counts move charge from anions to cations, so they compare only between sites with like neighbours, and to about 0.03 electron. A positive imbalance makes Vzz more positive, but uneven p orbitals, which aren't counted, often outweigh it.", "Where the asymmetry is near 1, Vzz's sign and axis say little.", "The remaining notes are on the crystal's structure and ground state.", "The crystal lies 62 meV per atom above another structure of this formula, one built by analogy with a form of LiMnVF₆, in space group P321.", "The magnetic order is undecided, since the lowest states are too close to rank with confidence.", "The gap depends on the order: in r²SCAN+U and on the same k-points, another state, with opposed spins and no net moment, has a gap that is 0.07 eV wider."]}, "run_times": {"this_property": ["r²SCAN+U single point with electric field gradients (18 atoms, 245 k-points, spin-polarised): 11 s on 16 vCPUs (AMD EPYC).", "r²SCAN+U single point (18 atoms, 245 k-points, spin-polarised): 22 s on 16 vCPUs (Intel Xeon).", "Together these used 8.8 vCPU-minutes."]}}